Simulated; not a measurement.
{"formula": "La2Ga2Al5", "space_group": "P4/mmm", "property": "Bader charges", "method": {"name": "r²SCAN, with Bader's analysis of the density", "program": "our DFT code", "known_error": "In our tests on over 100 crystals, our DFT code's and VASP's mean charges of an element differed by 0.01 e in the median, and by about 0.3 e at most, in perchlorates, where our DFT code's match a calculation with all the electrons."}, "notes": ["Sites are numbered by element in the order of the structure's list, and are given only where an element's atoms differ by 0.05 e or more.", "A Bader charge is not an oxidation state: in a salt it's usually smaller, and in an alloy it also counts how the atoms share the space.", "Our own script averages the atoms' charges, and gives any maximum of the density on a bond between two like atoms of a non-metal or metalloid to those atoms.", "Electrons between the atoms, as in an electride, count as an atom's unless the density has a maximum there."], "values": {"mean_charges_e": {"La": 1.15, "Ga": -1.57, "Al": 0.17}, "charges_of_unlike_sites_e": {"La1": 0.89, "La2": 1.41, "Al1": -0.19, "Al2": 0.26}, "mean_basin_volumes_Å3": {"La": 22.8, "Ga": 25.8, "Al": 18.5}}, "structure": {"cell": {"a": 4.294, "c": 10.272}, "sites": [["La", "1a", 0, 0, 0], ["La", "1b", 0, 0, 0.5], ["Ga", "2h", 0.5, 0.5, 0.3809], ["Al", "1c", 0.5, 0.5, 0], ["Al", "4i", 0, 0.5, 0.2293]], "relaxed_in": "r²SCAN", "starting_structure": "a calculated one from the Alexandria database"}, "ground_state": {"method": "r²SCAN", "program": "our DFT code", "energy_above_hull_meV_per_atom": 94, "magnetic_order": "none"}, "run_times": {"this_property": ["Our DFT code, r²SCAN single point with Bader charges (9 atoms, 486 k-points): 19 s on 4 vCPUs (AMD EPYC)."]}}